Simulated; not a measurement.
{"material": "amorphous Ga₀.₈Nb₀.₂O₁.₇ on GaN", "family": "amorphous insulators on GaN and silicon carbide", "design": {"channel": "GaN", "host": "Ga", "guest": "Nb", "share": 0.2, "nitrogen": 0}, "what": "one periodic stack of amorphous Ga₀.₈Nb₀.₂O₁.₇ and GaN(0001), with two interfaces", "formula": "Ga157Nb9H18N120O87", "method": "Quenched from the melt with the learned potential PET-MAD, and partly relaxed in r²SCAN with the channel's inner planes held. The barriers use this stack's line-up, HSE06 edges for the channel, and dielectric-dependent PBE0 edges for the vibrating glass. The channel is two mirrored halves, whose backs are capped with hydrogen and face each other across a gap.", "check_against_measurements": {"summary": "Barriers for holes were compared with 18 photoemission values from three groups, mostly of simple oxides on GaN. A change of insulator within one group's values was 0.63 eV off, against 1.03 eV for predicting no change, but among the metal oxides alone it was hardly better than predicting no change. Barriers for electrons failed the same check (1.6 eV off, no better than no change), and oxynitrides, the interface's own dipole and the other properties are unchecked.", "properties": {"barrier for holes": {"bar": "missed, with an error in a change of 0.63 eV, where 0.5 was allowed and predicting no change gives 1.03", "least_change_taken_as_resolved": "0.65 eV"}}, "failed": {"barrier for electrons": "an error in a change of 1.63 eV, against a bar of 0.50 and 1.60 for predicting no change"}}, "known_limit": "Against 12 measured cases on GaN and SiC, ten of this method's conduction edges were within about 0.8 eV, as often high as low. MgO's was about 3 eV too low, and that of an oxide of Al and Ti 1.5 eV too high. So a change in the barrier for electrons between insulators was no better than predicting none.", "caveats": ["By our own rule, a cell is partly crystallised if its cations' strongest Bragg peak is over half a perfect crystal's. Glassy ones have 0.15 to 0.4 of it, and some lie between.", "The hybrid's gaps of these glasses can miss those of real films by about 2 eV either way. Silica's is 9.9 eV against a measured 8.9 (Afanas'ev and Stesmans, 2000), and MgO's barriers on GaN are 2.3 eV for holes and 0.1 for electrons, against a measured 1.2 and 2.8 (Supardan and colleagues, 2019)."], "against_photoemission": "This very pair wasn't compared. In the check's Ga₂O₃ on GaN, the insulator's conduction edge over the channel's valence edge is 0.38 eV below one group's measured value, and the barrier for holes is within 0.1 eV of one group's measured value. This design may miss by another amount.", "quench_ps": 14.1, "partly_crystallised": false, "strongest_bragg_peak_of_the_cations": 0.271, "barriers_ev": {"electrons": 0.951, "holes": 1.301}, "r2scan_gap_at_one_k_point_ev": 1.699, "largest_force_left_ev_angstrom": 0.07, "structure_from_learned_potential": {"lattice_angstrom": [[9.567, 5.524, 0.0], [-9.567, 5.524, 0.0], [0.0, 0.0, 47.518]], "sites_fractional": [["Ga", 0.9978, 0.5003, 0.5937], ["Ga", 0.1642, 0.8278, 0.5924], ["Ga", 0.999, 0.9976, 0.5901], ["Ga", 0.1665, 0.3341, 0.5899], ["Ga", 0.3291, 0.662, 0.5881], ["Ga", 0.3326, 0.1626, 0.5915], ["Ga", 0.4952, 0.5001, 0.5879], ["Ga", 0.6681, 0.8271, 0.5886], ["Ga", 0.499, 0.9901, 0.5925], ["Ga", 0.6611, 0.328, 0.5916], ["Ga", 0.8282, 0.6616, 0.5908], ["Ga", 0.8346, 0.1648, 0.5906], ["N", 0.1596, 0.6627, 0.5771], ["N", 0.3335, 0.9941, 0.5786], ["N", 0.1682, 0.1646, 0.5769], ["N", 0.3292, 0.498, 0.5751], ["N", 0.5003, 0.8282, 0.5764], ["N", 0.497, 0.3306, 0.5777], ["N", 0.6664, 0.6624, 0.5752], ["N", 0.8338, 0.9985, 0.5763], ["N", 0.6632, 0.1611, 0.5787], ["N", 0.829, 0.4945, 0.5783], ["N", 0.9975, 0.8284, 0.5781], ["N", 0.9957, 0.3348, 0.5775], ["Ga", 0.1644, 0.6659, 0.5361], ["Ga", 0.3334, 0.9988, 0.5368], ["Ga", 0.1673, 0.1667, 0.5361], ["Ga", 0.3324, 0.4997, 0.5349], ["Ga", 0.5002, 0.8332, 0.5357], ["Ga", 0.4997, 0.3325, 0.5361], ["Ga", 0.6673, 0.6665, 0.535], ["Ga", 0.8339, 0.0002, 0.5356], ["Ga", 0.6661, 0.1655, 0.5367], ["Ga", 0.8333, 0.4991, 0.5367], ["Ga", 0.9998, 0.8326, 0.5365], ["Ga", 0.9993, 0.3343, 0.5364], ["N", 0.0, 0.5, 0.5223], ["N", 0.1667, 0.8333, 0.5223], ["N", 0.0, 0.0, 0.5223], ["N", 0.1667, 0.3333, 0.5223], ["N", 0.3333, 0.6667, 0.5223], ["N", 0.3333, 0.1667, 0.5223], ["N", 0.5, 0.5, 0.5223], ["N", 0.6667, 0.8333, 0.5223], ["N", 0.5, 0.0, 0.5223], ["N", 0.6667, 0.3333, 0.5223], ["N", 0.8333, 0.6667, 0.5223], ["N", 0.8333, 0.1667, 0.5223], ["Ga", 0.0, 0.5, 0.4812], ["Ga", 0.1667, 0.8333, 0.4812], ["Ga", 0.0, 0.0, 0.4812], ["Ga", 0.1667, 0.3333, 0.4812], ["Ga", 0.3333, 0.6667, 0.4812], ["Ga", 0.3333, 0.1667, 0.4812], ["Ga", 0.5, 0.5, 0.4812], ["Ga", 0.6667, 0.8333, 0.4812], ["Ga", 0.5, 0.0, 0.4812], ["Ga", 0.6667, 0.3333, 0.4812], ["Ga", 0.8333, 0.6667, 0.4812], ["Ga", 0.8333, 0.1667, 0.4812], ["N", 0.1667, 0.6667, 0.4677], ["N", 0.3333, 1.0, 0.4677], ["N", 0.1667, 0.1667, 0.4677], ["N", 0.3333, 0.5, 0.4677], ["N", 0.5, 0.8333, 0.4677], ["N", 0.5, 0.3333, 0.4677], ["N", 0.6667, 0.6667, 0.4677], ["N", 0.8333, 1.0, 0.4677], ["N", 0.6667, 0.1667, 0.4677], ["N", 0.8333, 0.5, 0.4677], ["N", 0.0, 0.8333, 0.4677], ["N", 1.0, 0.3333, 0.4677], ["Ga", 0.1667, 0.6667, 0.4265], ["Ga", 0.3333, 1.0, 0.4265], ["Ga", 0.1667, 0.1667, 0.4265], ["Ga", 0.3333, 0.5, 0.4265], ["Ga", 0.5, 0.8333, 0.4265], ["Ga", 0.5, 0.3333, 0.4265], ["Ga", 0.6667, 0.6667, 0.4265], ["Ga", 0.8333, 1.0, 0.4265], ["Ga", 0.6667, 0.1667, 0.4265], ["Ga", 0.8333, 0.5, 0.4265], ["Ga", 0.0, 0.8333, 0.4265], ["Ga", 1.0, 0.3333, 0.4265], ["N", 0.0, 0.5, 0.413], ["N", 0.1667, 0.8333, 0.413], ["N", 0.0, 0.0, 0.413], ["N", 0.1667, 0.3333, 0.413], ["N", 0.3333, 0.6667, 0.413], ["N", 0.3333, 0.1667, 0.413], ["N", 0.5, 0.5, 0.413], ["N", 0.6667, 0.8333, 0.413], ["N", 0.5, 0.0, 0.413], ["N", 0.6667, 0.3333, 0.413], ["N", 0.8333, 0.6667, 0.413], ["N", 0.8333, 0.1667, 0.413], ["Ga", 0.0, 0.5, 0.3718], ["Ga", 0.1667, 0.8333, 0.3718], ["Ga", 0.0, 0.0, 0.3718], ["Ga", 0.1667, 0.3333, 0.3718], ["Ga", 0.3333, 0.6667, 0.3718], ["Ga", 0.3333, 0.1667, 0.3718], ["Ga", 0.5, 0.5, 0.3718], ["Ga", 0.6667, 0.8333, 0.3718], ["Ga", 0.5, 0.0, 0.3718], ["Ga", 0.6667, 0.3333, 0.3718], ["Ga", 0.8333, 0.6667, 0.3718], ["Ga", 0.8333, 0.1667, 0.3718], ["N", 0.1667, 0.6667, 0.3584], ["N", 0.3333, 1.0, 0.3584], ["N", 0.1667, 0.1667, 0.3584], ["N", 0.3333, 0.5, 0.3584], ["N", 0.5, 0.8333, 0.3584], ["N", 0.5, 0.3333, 0.3584], ["N", 0.6667, 0.6667, 0.3584], ["N", 0.8333, 1.0, 0.3584], ["N", 0.6667, 0.1667, 0.3584], ["N", 0.8333, 0.5, 0.3584], ["N", 0.0, 0.8333, 0.3584], ["N", 1.0, 0.3333, 0.3584], ["H", 0.3333, 1.0, 0.3369], ["H", 0.1667, 0.1667, 0.3369], ["H", 0.3333, 0.5, 0.3369], ["H", 0.5, 0.8333, 0.3369], ["H", 0.6667, 0.6667, 0.3369], ["H", 0.6667, 0.1667, 0.3369], ["H", 0.8333, 0.5, 0.3369], ["H", 0.0, 0.8333, 0.3369], ["H", 1.0, 0.3333, 0.3369], ["Ga", 0.004, 0.5037, 0.0005], ["Ga", 0.1744, 0.8402, 0.0015], ["Ga", 0.9969, 0.0008, 0.9977], ["Ga", 0.1697, 0.335, 0.0], ["Ga", 0.337, 0.6698, 0.9997], ["Ga", 0.3354, 0.1655, 0.0008], ["Ga", 0.5004, 0.5003, 0.0024], ["Ga", 0.667, 0.8359, 0.9996], ["Ga", 0.5005, 0.9998, 0.001], ["Ga", 0.6689, 0.3314, 0.9994], ["Ga", 0.8396, 0.671, 0.0038], ["Ga", 0.8318, 0.1646, 0.0009], ["N", 0.1705, 0.6697, 0.0139], ["N", 0.337, 0.0035, 0.015], ["N", 0.166, 0.1664, 0.0124], ["N", 0.3342, 0.502, 0.014], ["N", 0.5003, 0.833, 0.0141], ["N", 0.5032, 0.3332, 0.0139], ["N", 0.6688, 0.6688, 0.0135], ["N", 0.8337, 0.9997, 0.0141], ["N", 0.6668, 0.1675, 0.0137], ["N", 0.8354, 0.4987, 0.0139], ["N", 0.0053, 0.8402, 0.0137], ["N", 0.002, 0.3347, 0.0124], ["Ga", 0.1676, 0.6672, 0.0547], ["Ga", 0.3341, 0.0005, 0.0553], ["Ga", 0.166, 0.166, 0.054], ["Ga", 0.3332, 0.5006, 0.0549], ["Ga", 0.5, 0.833, 0.0547], ["Ga", 0.5006, 0.3327, 0.0548], ["Ga", 0.6666, 0.6676, 0.0549], ["Ga", 0.8336, 0.9996, 0.0546], ["Ga", 0.6666, 0.1669, 0.0547], ["Ga", 0.8334, 0.4988, 0.0549], ["Ga", 0.0015, 0.8357, 0.0548], ["Ga", 0.0004, 0.3335, 0.0543], ["N", 0.0, 0.5, 0.0681], ["N", 0.1667, 0.8333, 0.0681], ["N", 0.0, 0.0, 0.0681], ["N", 0.1667, 0.3333, 0.0681], ["N", 0.3333, 0.6667, 0.0681], ["N", 0.3333, 0.1667, 0.0681], ["N", 0.5, 0.5, 0.0681], ["N", 0.6667, 0.8333, 0.0681], ["N", 0.5, 0.0, 0.0681], ["N", 0.6667, 0.3333, 0.0681], ["N", 0.8333, 0.6667, 0.0681], ["N", 0.8333, 0.1667, 0.0681], ["Ga", 0.0, 0.5, 0.1093], ["Ga", 0.1667, 0.8333, 0.1093], ["Ga", 0.0, 0.0, 0.1093], ["Ga", 0.1667, 0.3333, 0.1093], ["Ga", 0.3333, 0.6667, 0.1093], ["Ga", 0.3333, 0.1667, 0.1093], ["Ga", 0.5, 0.5, 0.1093], ["Ga", 0.6667, 0.8333, 0.1093], ["Ga", 0.5, 0.0, 0.1093], ["Ga", 0.6667, 0.3333, 0.1093], ["Ga", 0.8333, 0.6667, 0.1093], ["Ga", 0.8333, 0.1667, 0.1093], ["N", 0.1667, 0.6667, 0.1228], ["N", 0.3333, 1.0, 0.1228], ["N", 0.1667, 0.1667, 0.1228], ["N", 0.3333, 0.5, 0.1228], ["N", 0.5, 0.8333, 0.1228], ["N", 0.5, 0.3333, 0.1228], ["N", 0.6667, 0.6667, 0.1228], ["N", 0.8333, 1.0, 0.1228], ["N", 0.6667, 0.1667, 0.1228], ["N", 0.8333, 0.5, 0.1228], ["N", 0.0, 0.8333, 0.1228], ["N", 1.0, 0.3333, 0.1228], ["Ga", 0.1667, 0.6667, 0.164], ["Ga", 0.3333, 1.0, 0.164], ["Ga", 0.1667, 0.1667, 0.164], ["Ga", 0.3333, 0.5, 0.164], ["Ga", 0.5, 0.8333, 0.164], ["Ga", 0.5, 0.3333, 0.164], ["Ga", 0.6667, 0.6667, 0.164], ["Ga", 0.8333, 1.0, 0.164], ["Ga", 0.6667, 0.1667, 0.164], ["Ga", 0.8333, 0.5, 0.164], ["Ga", 0.0, 0.8333, 0.164], ["Ga", 1.0, 0.3333, 0.164], ["N", 0.0, 0.5, 0.1774], ["N", 0.1667, 0.8333, 0.1774], ["N", 0.0, 0.0, 0.1774], ["N", 0.1667, 0.3333, 0.1774], ["N", 0.3333, 0.6667, 0.1774], ["N", 0.3333, 0.1667, 0.1774], ["N", 0.5, 0.5, 0.1774], ["N", 0.6667, 0.8333, 0.1774], ["N", 0.5, 0.0, 0.1774], ["N", 0.6667, 0.3333, 0.1774], ["N", 0.8333, 0.6667, 0.1774], ["N", 0.8333, 0.1667, 0.1774], ["Ga", 0.0, 0.5, 0.2186], ["Ga", 0.1667, 0.8333, 0.2186], ["Ga", 0.0, 0.0, 0.2186], ["Ga", 0.1667, 0.3333, 0.2186], ["Ga", 0.3333, 0.6667, 0.2186], ["Ga", 0.3333, 0.1667, 0.2186], ["Ga", 0.5, 0.5, 0.2186], ["Ga", 0.6667, 0.8333, 0.2186], ["Ga", 0.5, 0.0, 0.2186], ["Ga", 0.6667, 0.3333, 0.2186], ["Ga", 0.8333, 0.6667, 0.2186], ["Ga", 0.8333, 0.1667, 0.2186], ["N", 0.1667, 0.6667, 0.2321], ["N", 0.3333, 1.0, 0.2321], ["N", 0.1667, 0.1667, 0.2321], ["N", 0.3333, 0.5, 0.2321], ["N", 0.5, 0.8333, 0.2321], ["N", 0.5, 0.3333, 0.2321], ["N", 0.6667, 0.6667, 0.2321], ["N", 0.8333, 1.0, 0.2321], ["N", 0.6667, 0.1667, 0.2321], ["N", 0.8333, 0.5, 0.2321], ["N", 0.0, 0.8333, 0.2321], ["N", 1.0, 0.3333, 0.2321], ["H", 0.3333, 1.0, 0.2536], ["H", 0.1667, 0.1667, 0.2536], ["H", 0.3333, 0.5, 0.2536], ["H", 0.5, 0.8333, 0.2536], ["H", 0.6667, 0.6667, 0.2536], ["H", 0.6667, 0.1667, 0.2536], ["H", 0.8333, 0.5, 0.2536], ["H", 0.0, 0.8333, 0.2536], ["H", 1.0, 0.3333, 0.2536], ["O", 0.5007, 0.595, 0.7216], ["O", 0.9168, 0.5038, 0.8462], ["O", 0.1093, 0.6825, 0.7311], ["O", 0.8915, 0.4247, 0.7377], ["O", 0.7143, 0.5211, 0.8257], ["O", 0.4966, 0.7147, 0.6684], ["Ga", 0.1588, 0.9964, 0.6487], ["O", 0.5128, 0.1477, 0.9127], ["O", 0.6863, 0.36, 0.9601], ["O", 0.7883, 0.6378, 0.6297], ["Ga", 0.6835, 0.5291, 0.9514], ["O", 0.931, 0.9882, 0.7736], ["O", 0.3768, 0.3343, 0.9101], ["O", 0.1283, 0.1161, 0.8859], ["Ga", 0.186, 0.5142, 0.9434], ["Nb", 0.6384, 0.6291, 0.6501], ["Ga", 0.5343, 0.4879, 0.7469], ["O", 0.0546, 0.6987, 0.7831], ["Ga", 0.728, 0.4174, 0.8579], ["O", 0.5174, 0.9493, 0.6309], ["O", 0.8132, 0.1507, 0.9627], ["O", 0.238, 0.0217, 0.911], ["Ga", 0.8109, 0.2557, 0.7556], ["O", 0.16, 0.8349, 0.632], ["O", 0.7334, 0.7589, 0.8539], ["Ga", 0.0969, 0.2027, 0.8556], ["O", 0.4167, 0.2166, 0.806], ["Ga", 0.909, 0.5939, 0.8108], ["O", 0.5437, 0.3627, 0.8706], ["O", 0.7312, 0.7437, 0.6863], ["O", 0.9859, 0.2268, 0.6794], ["O", 0.4751, 0.9811, 0.9631], ["Ga", 0.8923, 0.3304, 0.828], ["O", 0.1321, 0.223, 0.7345], ["O", 0.6831, 0.9804, 0.6813], ["O", 0.0091, 0.7464, 0.9145], ["O", 0.0085, 0.3078, 0.8566], ["Nb", 0.5874, 0.7774, 0.7102], ["O", 0.9212, 0.1757, 0.9115], ["O", 0.1781, 0.8509, 0.9626], ["O", 0.1282, 0.4784, 0.9084], ["Ga", 0.2395, 0.6472, 0.7173], ["Ga", 0.8114, 0.7982, 0.7654], ["O", 0.6511, 0.6253, 0.7754], ["O", 0.0608, 0.8494, 0.6778], ["Ga", 0.5349, 0.4949, 0.894], ["O", 0.4565, 0.5157, 0.8236], ["O", 0.8787, 0.5723, 0.6811], ["Ga", 0.4808, 0.2722, 0.6549], ["Ga", 0.9099, 0.8643, 0.8366], ["O", 0.8522, 0.666, 0.9646], ["O", 0.344, 0.668, 0.9598], ["O", 0.3807, 0.8681, 0.915], ["O", 0.8409, 0.1406, 0.6298], ["Ga", 0.1908, 0.3582, 0.7619], ["Nb", 0.3452, 0.1805, 0.8803], ["O", 0.6494, 0.8226, 0.8088], ["O", 0.9646, 0.2439, 0.7694], ["O", 0.1988, 0.6516, 0.6781], ["O", 0.7582, 0.3044, 0.684], ["Nb", 0.3787, 0.7816, 0.6571], ["Ga", 0.6704, 0.312, 0.9207], ["Ga", 0.7809, 0.4471, 0.711], ["Ga", 0.8047, 0.4286, 0.6526], ["Ga", 0.6925, 0.9741, 0.643], ["Ga", 0.3444, 0.3338, 0.8087], ["O", 0.8056, 0.1339, 0.7287], ["O", 0.8722, 0.7579, 0.805], ["Ga", 0.9129, 0.8216, 0.7001], ["O", 0.0169, 0.0136, 0.6288], ["O", 0.7087, 0.8496, 0.7402], ["O", 0.6929, 0.8235, 0.6273], ["O", 0.6628, 0.232, 0.7761], ["O", 0.9309, 0.4411, 0.7952], ["Ga", 0.1029, 0.1717, 0.6981], ["O", 0.3768, 0.3987, 0.7691], ["O", 0.1826, 0.1594, 0.6673], ["O", 0.6555, 0.8516, 0.9616], ["O", 0.4987, 0.9856, 0.8113], ["O", 0.4219, 0.7869, 0.718], ["Ga", 0.0386, 0.5441, 0.7614], ["Ga", 0.9674, 0.3445, 0.8934], ["Ga", 0.1, 0.8194, 0.7508], ["O", 0.3031, 0.6785, 0.6257], ["O", 0.5835, 0.4571, 0.6678], ["O", 0.3435, 0.144, 0.6306], ["Ga", 0.0344, 0.1857, 0.6437], ["O", 0.2048, 0.3636, 0.9607], ["Nb", 0.8315, 0.033, 0.937], ["O", 0.8588, 0.8993, 0.9042], ["O", 0.5506, 0.0893, 0.7269], ["O", 0.9613, 0.0053, 0.9596], ["O", 0.8135, 0.1357, 0.8163], ["Ga", 0.6681, 0.8262, 0.8847], ["O", 0.3635, 0.9256, 0.6775], ["O", 0.6466, 0.3151, 0.6314], ["O", 0.6012, 0.9358, 0.8637], ["O", 0.9734, 0.5254, 0.6331], ["O", 0.6867, 0.256, 0.8372], ["O", 0.5391, 0.6554, 0.8991], ["Nb", 0.0343, 0.9085, 0.8972], ["O", 0.4911, 0.5381, 0.6253], ["Ga", 0.3439, 0.9958, 0.9391], ["O", 0.6478, 0.9425, 0.915], ["Ga", 0.646, 0.9688, 0.8252], ["O", 0.156, 0.3442, 0.6271], ["Ga", 0.0246, 0.6913, 0.9487], ["O", 0.9189, 0.7695, 0.7385], ["O", 0.4015, 0.0644, 0.8646], ["Ga", 0.5008, 0.9932, 0.8881], ["Nb", 0.3931, 0.0389, 0.7103], ["O", 0.799, 0.3474, 0.893], ["O", 0.3389, 0.1652, 0.9619], ["O", 0.9555, 0.9993, 0.7096], ["O", 0.679, 0.491, 0.9147], ["Ga", 0.4958, 0.8408, 0.9421], ["Ga", 0.3415, 0.3221, 0.9474], ["O", 0.1897, 0.5178, 0.7491], ["Ga", 0.9672, 0.1313, 0.7991], ["O", 0.2862, 0.2611, 0.8495], ["Ga", 0.933, 0.0849, 0.7415], ["O", 0.4262, 0.1959, 0.69], ["O", 0.0382, 0.5376, 0.9614], ["Nb", 0.6362, 0.646, 0.8158], ["O", 0.2498, 0.9801, 0.7393], ["O", 0.5063, 0.4853, 0.9631], ["O", 0.1599, 0.2845, 0.8007], ["O", 0.9893, 0.0512, 0.8325], ["Ga", 0.0562, 0.6864, 0.661], ["O", 0.0278, 0.8475, 0.8614], ["Ga", 0.8018, 0.1657, 0.6911], ["Nb", 0.554, 0.1711, 0.807], ["O", 0.6437, 0.429, 0.7331]]}, "structure_after_r2scan": {"lattice_angstrom": [[9.567, 5.524, 0.0], [-9.567, 5.524, 0.0], [0.0, 0.0, 47.518]], "sites_fractional": [["Ga", 0.9956, 0.4992, 0.5932], ["Ga", 0.1618, 0.8272, 0.592], ["Ga", 0.9967, 0.9967, 0.5898], ["Ga", 0.1641, 0.3329, 0.5897], ["Ga", 0.3279, 0.6618, 0.5885], ["Ga", 0.3307, 0.1616, 0.5913], ["Ga", 0.4939, 0.5004, 0.5877], ["Ga", 0.6667, 0.8266, 0.5887], ["Ga", 0.4972, 0.989, 0.5925], ["Ga", 0.6594, 0.3275, 0.5915], ["Ga", 0.826, 0.661, 0.5907], ["Ga", 0.8325, 0.164, 0.59], ["N", 0.1586, 0.6621, 0.5771], ["N", 0.3321, 0.9932, 0.5784], ["N", 0.1665, 0.1639, 0.5768], ["N", 0.3271, 0.4976, 0.5752], ["N", 0.4987, 0.8275, 0.5764], ["N", 0.4954, 0.3305, 0.5777], ["N", 0.6651, 0.6624, 0.575], ["N", 0.8318, 0.9979, 0.576], ["N", 0.661, 0.1605, 0.5785], ["N", 0.8271, 0.494, 0.578], ["N", 0.9954, 0.8277, 0.5777], ["N", 0.9937, 0.3339, 0.5772], ["Ga", 0.1645, 0.6658, 0.5362], ["Ga", 0.3333, 0.9987, 0.5368], ["Ga", 0.1671, 0.1666, 0.536], ["Ga", 0.3321, 0.4997, 0.535], ["Ga", 0.5, 0.8331, 0.5357], ["Ga", 0.4994, 0.3326, 0.5362], ["Ga", 0.6673, 0.6667, 0.5349], ["Ga", 0.8336, 0.0001, 0.5355], ["Ga", 0.6657, 0.1655, 0.5367], ["Ga", 0.833, 0.4992, 0.5367], ["Ga", 0.9994, 0.8325, 0.5364], ["Ga", 0.9991, 0.3343, 0.5363], ["N", 0.0, 0.5, 0.5223], ["N", 0.1667, 0.8333, 0.5223], ["N", 0.0, 0.0, 0.5223], ["N", 0.1667, 0.3333, 0.5223], ["N", 0.3333, 0.6667, 0.5223], ["N", 0.3333, 0.1667, 0.5223], ["N", 0.5, 0.5, 0.5223], ["N", 0.6667, 0.8333, 0.5223], ["N", 0.5, 0.0, 0.5223], ["N", 0.6667, 0.3333, 0.5223], ["N", 0.8333, 0.6667, 0.5223], ["N", 0.8333, 0.1667, 0.5223], ["Ga", 0.0, 0.5, 0.4812], ["Ga", 0.1667, 0.8333, 0.4812], ["Ga", 0.0, 0.0, 0.4812], ["Ga", 0.1667, 0.3333, 0.4812], ["Ga", 0.3333, 0.6667, 0.4812], ["Ga", 0.3333, 0.1667, 0.4812], ["Ga", 0.5, 0.5, 0.4812], ["Ga", 0.6667, 0.8333, 0.4812], ["Ga", 0.5, 0.0, 0.4812], ["Ga", 0.6667, 0.3333, 0.4812], ["Ga", 0.8333, 0.6667, 0.4812], ["Ga", 0.8333, 0.1667, 0.4812], ["N", 0.1667, 0.6667, 0.4677], ["N", 0.3333, 1.0, 0.4677], ["N", 0.1667, 0.1667, 0.4677], ["N", 0.3333, 0.5, 0.4677], ["N", 0.5, 0.8333, 0.4677], ["N", 0.5, 0.3333, 0.4677], ["N", 0.6667, 0.6667, 0.4677], ["N", 0.8333, 1.0, 0.4677], ["N", 0.6667, 0.1667, 0.4677], ["N", 0.8333, 0.5, 0.4677], ["N", 0.0, 0.8333, 0.4677], ["N", 1.0, 0.3333, 0.4677], ["Ga", 0.1667, 0.6667, 0.4265], ["Ga", 0.3333, 1.0, 0.4265], ["Ga", 0.1667, 0.1667, 0.4265], ["Ga", 0.3333, 0.5, 0.4265], ["Ga", 0.5, 0.8333, 0.4265], ["Ga", 0.5, 0.3333, 0.4265], ["Ga", 0.6667, 0.6667, 0.4265], ["Ga", 0.8333, 1.0, 0.4265], ["Ga", 0.6667, 0.1667, 0.4265], ["Ga", 0.8333, 0.5, 0.4265], ["Ga", 0.0, 0.8333, 0.4265], ["Ga", 1.0, 0.3333, 0.4265], ["N", 0.0, 0.5, 0.413], ["N", 0.1667, 0.8333, 0.413], ["N", 0.0, 0.0, 0.413], ["N", 0.1667, 0.3333, 0.413], ["N", 0.3333, 0.6667, 0.413], ["N", 0.3333, 0.1667, 0.413], ["N", 0.5, 0.5, 0.413], ["N", 0.6667, 0.8333, 0.413], ["N", 0.5, 0.0, 0.413], ["N", 0.6667, 0.3333, 0.413], ["N", 0.8333, 0.6667, 0.413], ["N", 0.8333, 0.1667, 0.413], ["Ga", 0.0, 0.5, 0.3718], ["Ga", 0.1667, 0.8333, 0.3718], ["Ga", 0.0, 0.0, 0.3718], ["Ga", 0.1667, 0.3333, 0.3718], ["Ga", 0.3333, 0.6667, 0.3718], ["Ga", 0.3333, 0.1667, 0.3718], ["Ga", 0.5, 0.5, 0.3718], ["Ga", 0.6667, 0.8333, 0.3718], ["Ga", 0.5, 0.0, 0.3718], ["Ga", 0.6667, 0.3333, 0.3718], ["Ga", 0.8333, 0.6667, 0.3718], ["Ga", 0.8333, 0.1667, 0.3718], ["N", 0.1667, 0.6667, 0.3584], ["N", 0.3333, 1.0, 0.3584], ["N", 0.1667, 0.1667, 0.3584], ["N", 0.3333, 0.5, 0.3584], ["N", 0.5, 0.8333, 0.3584], ["N", 0.5, 0.3333, 0.3584], ["N", 0.6667, 0.6667, 0.3584], ["N", 0.8333, 1.0, 0.3584], ["N", 0.6667, 0.1667, 0.3584], ["N", 0.8333, 0.5, 0.3584], ["N", 0.0, 0.8333, 0.3584], ["N", 1.0, 0.3333, 0.3584], ["H", 0.3333, 1.0, 0.3369], ["H", 0.1667, 0.1667, 0.3369], ["H", 0.3333, 0.5, 0.3369], ["H", 0.5, 0.8333, 0.3369], ["H", 0.6667, 0.6667, 0.3369], ["H", 0.6667, 0.1667, 0.3369], ["H", 0.8333, 0.5, 0.3369], ["H", 0.0, 0.8333, 0.3369], ["H", 1.0, 0.3333, 0.3369], ["Ga", 0.0057, 0.5061, 0.0], ["Ga", 0.1764, 0.8427, 0.001], ["Ga", 0.9986, 0.0035, 0.9975], ["Ga", 0.1714, 0.3374, 0.9996], ["Ga", 0.3392, 0.6725, 0.9992], ["Ga", 0.3372, 0.1678, 0.0004], ["Ga", 0.5024, 0.503, 0.002], ["Ga", 0.6691, 0.8387, 0.9995], ["Ga", 0.5022, 0.0021, 0.0008], ["Ga", 0.6707, 0.3338, 0.9993], ["Ga", 0.8418, 0.6736, 0.0033], ["Ga", 0.8333, 0.1671, 0.0005], ["N", 0.1725, 0.6722, 0.0136], ["N", 0.3388, 0.0059, 0.0147], ["N", 0.168, 0.169, 0.0122], ["N", 0.3362, 0.5045, 0.0137], ["N", 0.5021, 0.8354, 0.014], ["N", 0.5047, 0.3357, 0.0137], ["N", 0.671, 0.6711, 0.0133], ["N", 0.8357, 0.0025, 0.014], ["N", 0.6685, 0.1697, 0.0136], ["N", 0.8375, 0.5013, 0.0137], ["N", 0.0073, 0.8426, 0.0135], ["N", 0.0038, 0.3371, 0.0122], ["Ga", 0.1679, 0.6676, 0.0546], ["Ga", 0.3342, 0.0009, 0.0552], ["Ga", 0.1662, 0.1665, 0.0539], ["Ga", 0.3333, 0.5009, 0.0547], ["Ga", 0.5, 0.8333, 0.0546], ["Ga", 0.5008, 0.3331, 0.0547], ["Ga", 0.6669, 0.6679, 0.0548], ["Ga", 0.8338, 1.0, 0.0545], ["Ga", 0.6666, 0.1671, 0.0546], ["Ga", 0.8337, 0.4992, 0.0548], ["Ga", 0.0018, 0.836, 0.0547], ["Ga", 0.0006, 0.3338, 0.0542], ["N", 0.0, 0.5, 0.0681], ["N", 0.1667, 0.8333, 0.0681], ["N", 0.0, 0.0, 0.0681], ["N", 0.1667, 0.3333, 0.0681], ["N", 0.3333, 0.6667, 0.0681], ["N", 0.3333, 0.1667, 0.0681], ["N", 0.5, 0.5, 0.0681], ["N", 0.6667, 0.8333, 0.0681], ["N", 0.5, 0.0, 0.0681], ["N", 0.6667, 0.3333, 0.0681], ["N", 0.8333, 0.6667, 0.0681], ["N", 0.8333, 0.1667, 0.0681], ["Ga", 0.0, 0.5, 0.1093], ["Ga", 0.1667, 0.8333, 0.1093], ["Ga", 0.0, 0.0, 0.1093], ["Ga", 0.1667, 0.3333, 0.1093], ["Ga", 0.3333, 0.6667, 0.1093], ["Ga", 0.3333, 0.1667, 0.1093], ["Ga", 0.5, 0.5, 0.1093], ["Ga", 0.6667, 0.8333, 0.1093], ["Ga", 0.5, 0.0, 0.1093], ["Ga", 0.6667, 0.3333, 0.1093], ["Ga", 0.8333, 0.6667, 0.1093], ["Ga", 0.8333, 0.1667, 0.1093], ["N", 0.1667, 0.6667, 0.1228], ["N", 0.3333, 1.0, 0.1228], ["N", 0.1667, 0.1667, 0.1228], ["N", 0.3333, 0.5, 0.1228], ["N", 0.5, 0.8333, 0.1228], ["N", 0.5, 0.3333, 0.1228], ["N", 0.6667, 0.6667, 0.1228], ["N", 0.8333, 1.0, 0.1228], ["N", 0.6667, 0.1667, 0.1228], ["N", 0.8333, 0.5, 0.1228], ["N", 0.0, 0.8333, 0.1228], ["N", 1.0, 0.3333, 0.1228], ["Ga", 0.1667, 0.6667, 0.164], ["Ga", 0.3333, 1.0, 0.164], ["Ga", 0.1667, 0.1667, 0.164], ["Ga", 0.3333, 0.5, 0.164], ["Ga", 0.5, 0.8333, 0.164], ["Ga", 0.5, 0.3333, 0.164], ["Ga", 0.6667, 0.6667, 0.164], ["Ga", 0.8333, 1.0, 0.164], ["Ga", 0.6667, 0.1667, 0.164], ["Ga", 0.8333, 0.5, 0.164], ["Ga", 0.0, 0.8333, 0.164], ["Ga", 1.0, 0.3333, 0.164], ["N", 0.0, 0.5, 0.1774], ["N", 0.1667, 0.8333, 0.1774], ["N", 0.0, 0.0, 0.1774], ["N", 0.1667, 0.3333, 0.1774], ["N", 0.3333, 0.6667, 0.1774], ["N", 0.3333, 0.1667, 0.1774], ["N", 0.5, 0.5, 0.1774], ["N", 0.6667, 0.8333, 0.1774], ["N", 0.5, 0.0, 0.1774], ["N", 0.6667, 0.3333, 0.1774], ["N", 0.8333, 0.6667, 0.1774], ["N", 0.8333, 0.1667, 0.1774], ["Ga", 0.0, 0.5, 0.2186], ["Ga", 0.1667, 0.8333, 0.2186], ["Ga", 0.0, 0.0, 0.2186], ["Ga", 0.1667, 0.3333, 0.2186], ["Ga", 0.3333, 0.6667, 0.2186], ["Ga", 0.3333, 0.1667, 0.2186], ["Ga", 0.5, 0.5, 0.2186], ["Ga", 0.6667, 0.8333, 0.2186], ["Ga", 0.5, 0.0, 0.2186], ["Ga", 0.6667, 0.3333, 0.2186], ["Ga", 0.8333, 0.6667, 0.2186], ["Ga", 0.8333, 0.1667, 0.2186], ["N", 0.1667, 0.6667, 0.2321], ["N", 0.3333, 1.0, 0.2321], ["N", 0.1667, 0.1667, 0.2321], ["N", 0.3333, 0.5, 0.2321], ["N", 0.5, 0.8333, 0.2321], ["N", 0.5, 0.3333, 0.2321], ["N", 0.6667, 0.6667, 0.2321], ["N", 0.8333, 1.0, 0.2321], ["N", 0.6667, 0.1667, 0.2321], ["N", 0.8333, 0.5, 0.2321], ["N", 0.0, 0.8333, 0.2321], ["N", 1.0, 0.3333, 0.2321], ["H", 0.3333, 1.0, 0.2536], ["H", 0.1667, 0.1667, 0.2536], ["H", 0.3333, 0.5, 0.2536], ["H", 0.5, 0.8333, 0.2536], ["H", 0.6667, 0.6667, 0.2536], ["H", 0.6667, 0.1667, 0.2536], ["H", 0.8333, 0.5, 0.2536], ["H", 0.0, 0.8333, 0.2536], ["H", 1.0, 0.3333, 0.2536], ["O", 0.495, 0.5948, 0.7219], ["O", 0.9227, 0.5073, 0.8461], ["O", 0.1001, 0.6773, 0.73], ["O", 0.8861, 0.4201, 0.7378], ["O", 0.7196, 0.5243, 0.8261], ["O", 0.4979, 0.7125, 0.6682], ["Ga", 0.1538, 0.9955, 0.6486], ["O", 0.517, 0.1512, 0.9123], ["O", 0.6887, 0.3622, 0.96], ["O", 0.7839, 0.6393, 0.6292], ["Ga", 0.6867, 0.5305, 0.9513], ["O", 0.9323, 0.9922, 0.7737], ["O", 0.3806, 0.3387, 0.9099], ["O", 0.1334, 0.1202, 0.8856], ["Ga", 0.1895, 0.5189, 0.9431], ["Nb", 0.6353, 0.6307, 0.6501], ["Ga", 0.5367, 0.4931, 0.7472], ["O", 0.055, 0.6964, 0.7828], ["Ga", 0.7336, 0.4211, 0.8583], ["O", 0.5173, 0.9508, 0.631], ["O", 0.8153, 0.1553, 0.9623], ["O", 0.2438, 0.0259, 0.9106], ["Ga", 0.8084, 0.2539, 0.7569], ["O", 0.1508, 0.8333, 0.6312], ["O", 0.7385, 0.7655, 0.8534], ["Ga", 0.1013, 0.2066, 0.8553], ["O", 0.4143, 0.2137, 0.8055], ["Ga", 0.913, 0.5955, 0.811], ["O", 0.5476, 0.3664, 0.8703], ["O", 0.7309, 0.7457, 0.6866], ["O", 0.9789, 0.2223, 0.6796], ["O", 0.4792, 0.9847, 0.9627], ["Ga", 0.893, 0.3309, 0.8281], ["O", 0.1349, 0.2314, 0.7339], ["O", 0.68, 0.9789, 0.6813], ["O", 0.0147, 0.7495, 0.9138], ["O", 0.0103, 0.3095, 0.8566], ["Nb", 0.5865, 0.7765, 0.71], ["O", 0.9294, 0.1816, 0.9118], ["O", 0.1822, 0.8546, 0.9621], ["O", 0.1333, 0.4864, 0.9079], ["Ga", 0.2356, 0.6484, 0.7168], ["Ga", 0.8123, 0.8027, 0.7658], ["O", 0.6555, 0.6258, 0.7755], ["O", 0.0559, 0.8488, 0.6775], ["Ga", 0.5398, 0.4981, 0.894], ["O", 0.462, 0.5177, 0.8229], ["O", 0.8753, 0.5688, 0.6803], ["Ga", 0.4764, 0.2707, 0.6548], ["Ga", 0.916, 0.8688, 0.8367], ["O", 0.8559, 0.6686, 0.9641], ["O", 0.3478, 0.6724, 0.9593], ["O", 0.3866, 0.8728, 0.9144], ["O", 0.8389, 0.1419, 0.6291], ["Ga", 0.1931, 0.3633, 0.762], ["Nb", 0.349, 0.1852, 0.8803], ["O", 0.6532, 0.8245, 0.8077], ["O", 0.9683, 0.2484, 0.7695], ["O", 0.195, 0.6529, 0.6774], ["O", 0.7555, 0.3015, 0.6838], ["Nb", 0.3793, 0.7827, 0.6581], ["Ga", 0.6753, 0.3137, 0.9209], ["Ga", 0.7794, 0.4447, 0.7106], ["Ga", 0.8041, 0.4241, 0.6524], ["Ga", 0.6917, 0.9767, 0.643], ["Ga", 0.3479, 0.336, 0.8083], ["O", 0.8032, 0.1312, 0.7299], ["O", 0.8773, 0.7616, 0.8052], ["Ga", 0.912, 0.8234, 0.7008], ["O", 0.0137, 0.0141, 0.6283], ["O", 0.707, 0.847, 0.7399], ["O", 0.6934, 0.8268, 0.6272], ["O", 0.6573, 0.2274, 0.7768], ["O", 0.9262, 0.4379, 0.7949], ["Ga", 0.1031, 0.1748, 0.6978], ["O", 0.3781, 0.4006, 0.769], ["O", 0.1782, 0.1603, 0.6665], ["O", 0.659, 0.8545, 0.9615], ["O", 0.5006, 0.9851, 0.8119], ["O", 0.4174, 0.7884, 0.7147], ["Ga", 0.0353, 0.5411, 0.7611], ["Ga", 0.9726, 0.3487, 0.8935], ["Ga", 0.098, 0.8164, 0.7506], ["O", 0.3063, 0.6862, 0.626], ["O", 0.5737, 0.4558, 0.6667], ["O", 0.3402, 0.1432, 0.6302], ["Ga", 0.0302, 0.186, 0.6437], ["O", 0.2074, 0.3671, 0.9602], ["Nb", 0.8366, 0.038, 0.9371], ["O", 0.8651, 0.9053, 0.9036], ["O", 0.5542, 0.093, 0.7248], ["O", 0.9654, 0.0081, 0.9594], ["O", 0.8146, 0.1364, 0.816], ["Ga", 0.675, 0.8315, 0.8849], ["O", 0.3602, 0.9298, 0.6761], ["O", 0.6442, 0.3158, 0.6312], ["O", 0.6048, 0.9383, 0.8636], ["O", 0.9703, 0.5243, 0.6323], ["O", 0.6913, 0.2597, 0.8376], ["O", 0.5451, 0.6593, 0.8984], ["Nb", 0.0403, 0.9132, 0.8972], ["O", 0.4911, 0.5472, 0.6244], ["Ga", 0.3498, 0.0003, 0.9386], ["O", 0.6551, 0.9468, 0.9151], ["Ga", 0.6489, 0.9681, 0.8251], ["O", 0.1514, 0.3441, 0.6267], ["Ga", 0.0286, 0.6954, 0.9482], ["O", 0.918, 0.7712, 0.7389], ["O", 0.4072, 0.0708, 0.8637], ["Ga", 0.5021, 0.9968, 0.8869], ["Nb", 0.392, 0.0383, 0.7098], ["O", 0.8042, 0.3514, 0.8932], ["O", 0.3421, 0.1688, 0.9614], ["O", 0.9596, 0.0025, 0.7101], ["O", 0.6829, 0.4927, 0.9146], ["Ga", 0.5012, 0.8456, 0.9418], ["Ga", 0.3448, 0.3259, 0.9472], ["O", 0.1895, 0.5206, 0.7488], ["Ga", 0.9705, 0.1353, 0.7993], ["O", 0.2911, 0.2644, 0.8493], ["Ga", 0.9388, 0.0915, 0.7417], ["O", 0.4183, 0.1933, 0.6896], ["O", 0.041, 0.5406, 0.9609], ["Nb", 0.642, 0.6488, 0.8161], ["O", 0.2488, 0.9747, 0.7388], ["O", 0.5094, 0.4883, 0.9627], ["O", 0.1633, 0.2887, 0.8009], ["O", 0.995, 0.0553, 0.8323], ["Ga", 0.0524, 0.6869, 0.6605], ["O", 0.036, 0.8546, 0.8614], ["Ga", 0.7962, 0.1625, 0.6924], ["Nb", 0.5529, 0.1702, 0.8085], ["O", 0.6382, 0.4316, 0.7306]]}, "definitions": "The barrier for holes is the channel's valence edge less the insulator's, and that for electrons is the insulator's conduction edge less the channel's. By our own rule, the glass's valence edge passes over one filled level for every 20 anions, which in oxides usually puts it 0.2 to 0.7 eV under the highest, and with nitrogen can put it further. Its conduction edge passes over up to as many empty levels that are spread over fewer than ten atoms.", "run_times": ["r²SCAN and HSE06 on the channel's crystal (4 atoms): 11 s on 16 vCPUs (Intel Xeon).", "melt, quench and vibrations of the glass with PET-MAD, 6 runs (119 atoms): 2,538 to 2,994 s each on 4 vCPUs (AMD EPYC).", "r²SCAN relaxation of the glass in the DFT code, 6 runs (119 atoms): 226 to 784 s each on 16 vCPUs (AMD EPYC).", "levels of the glass in the DFT code, once with HSE06 and twice with dielectric-dependent PBE0, 6 runs (119 atoms): 378 to 863 s each on 16 vCPUs (AMD EPYC, Intel Xeon).", "melt and quench of the insulator on the channel with PET-MAD, 10 runs (301 atoms): 961 to 3,075 s each on 16 vCPUs (AMD EPYC, Intel Xeon).", "r²SCAN relaxation of the stack in the DFT code, 10 runs (391 atoms): 433 to 1,343 s each on 16 vCPUs (AMD EPYC, Intel Xeon)."]}